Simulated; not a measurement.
{"formula": "Ni2TaAl", "space_group": "Fm-3m", "property": "relaxed structure and ground state", "method": {"name": "revPBE", "program": "dft", "in_general": "The crystal is relaxed with density functional theory in a plane-wave PAW code, using revPBE, a GGA functional, with spin. DFT starts from a learned potential's guess (PET-MAD or PET-OMat) where that lies near the starting structure, and from the starting structure too where the guess goes far. A few collinear magnetic orders are tried wherever a moment survives, and the relaxation keeps the starting symmetry unless such an order lowers it. All this is at 0 K, for perfectly ordered crystals, without zero-point energy, spin–orbit coupling, a Hubbard U or long-range dispersion forces."}, "values": {"volume_Å3_per_atom": 13.61, "density_g_per_cm3": 9.92, "formation_energy_eV_per_atom": -0.456, "band_gap_eV": 0.0, "magnetic_order": "none"}, "structure": {"cell": {"a": 6.017}, "sites": [["Ni", "8c", 0.25, 0.25, 0.25], ["Ta", "4a", 0, 0, 0], ["Al", "4b", 0.5, 0.5, 0.5]], "relaxed_in": "revPBE", "starting_structure": "a calculated one from the Materials Project", "before_relaxation": {"space_group": "Fm-3m", "cell": {"a": 5.935}, "sites": [["Ni", "8c", 0.25, 0.25, 0.25], ["Ta", "4a", 0, 0, 0], ["Al", "4b", 0.5, 0.5, 0.5]]}}, "notes_on_the_results": {"notes": ["Relaxed Ni₂TaAl: space group Fm-3m, 4 atoms in the primitive cell, 13.61 Å³ per atom, 9.92 g/cm³", "Neighbours: Ni has 4 Ta at 2.61 Å, 4 Al at 2.61 Å and 6 Ni at 3.01 Å. Ta has 8 Ni at 2.61 Å and 6 Al at 3.01 Å. Al has 8 Ni at 2.61 Å and 6 Ta at 3.01 Å.", "Formation energy: −0.456 eV per atom, from ferromagnetic fcc Ni (space group Fm-3m), bcc Ta (space group Im-3m) and fcc Al (space group Fm-3m).", "Magnetism: no moments. No lower state came from starting with parallel spins.", "Band gap (revPBE): none, so it is a metal. The density of states at the Fermi level, averaged over about 0.1 eV, is 0.57 per eV per atom."]}, "run_times": {"this_calculation": ["revPBE single point, 4 runs (4 atoms): from 3 s (8×8×8 k-mesh, light settings) to 10 s (8×8×8 k-mesh, spin-polarised, light settings) on 4 vCPUs, summing to 30 s.", "revPBE relaxation, 2 runs (4 atoms): 6 s (16×16×16 k-mesh, 4 steps) and 13 s (9×9×9 k-mesh, 6 steps) on 4 vCPUs.", "revPBE single point with band energies (4 atoms, 9×9×9 k-mesh, bands at 145 k-points): 4 s on 4 vCPUs (AMD EPYC).", "Together these used 3.5 vCPU-minutes."]}}